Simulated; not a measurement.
{"formula": "Ca2AgTaO6", "space_group": "P2_1/m", "property": "Seebeck coefficient against doping and temperature", "of": {"carriers": "holes"}, "method": {"name": "Boltzmann equation at a constant relaxation time, on r²SCAN's bands with spin–orbit coupling", "program": "The DFT code and BoltzTraP2 26.3.1", "known_error": "In our tests on 18 doped crystals with gaps under 1 eV in r²SCAN, it missed 76 measured coefficients by 24 μV/K in the median, and nine in ten by under 100."}, "notes": ["BoltzTraP2 interpolated the bands from 301 k-points that symmetry leaves distinct, and misses further points near the edges by about 1 meV.", "Each mass is that of one parabolic band with as many holes and the same conductivity or Seebeck coefficient. Those are of the holes alone, and count the undoped crystal's own among them.", "While one sign of carrier conducts, the coefficient depends on how the relaxation time changes with energy, and not on its length. The second set of values has scattering in proportion to the density of states, which in doped crystals missed measurements by more, nearly always falling short, and sometimes had the wrong sign.", "Doping only moves the Fermi level in the static crystal's bands, which is crude at 10²¹ per cm³. Phonon drag and polarons are left out, and whether the crystal can be so doped or so heated isn't calculated.", "The remaining notes are on the crystal's structure and ground state.", "In our tests on oxides and fluorides of Cu or Ag that is beyond divalent, the gap in r²SCAN was typically 45 to 65% narrower than HSE06's, which may itself be too wide."], "caution": "Some of these results are doubtful; see the notes after them.", "values": {"net_doping_per_cm3": [1e+18, 1e+19, 1e+20, 1e+21], "seebeck_coefficient_microvolt_per_K": {"300 K": [700, 503, 310, 139], "600 K": [736, 586, 389, 195], "900 K": [-38, 360, 422, 229]}, "seebeck_coefficient_with_scattering_by_density_of_states_microvolt_per_K": {"300 K": [588, 391, 205, 71], "600 K": [544, 512, 318, 137], "900 K": [-372, -37, 357, 181]}, "seebeck_coefficient_by_axis_microvolt_per_K": {"best conducting": {"300 K": [705, 507, 314, 142], "600 K": [778, 587, 389, 194], "900 K": [567, 583, 421, 223]}, "second": {"300 K": [676, 478, 285, 118], "600 K": [665, 577, 381, 193], "900 K": [-572, -420, 425, 240]}, "third": {"300 K": [692, 494, 302, 139], "600 K": [201, 614, 427, 243], "900 K": [-220, 199, 431, 308]}}, "conductivity_over_relaxation_time_1e18_per_ohm_m_s": {"300 K": [0.018, 0.18, 1.7, 15], "600 K": [0.013, 0.12, 1.2, 11], "900 K": [0.099, 0.13, 0.85, 7.9]}, "conductivity_over_relaxation_time_by_axis_1e18_per_ohm_m_s": {"best conducting": {"300 K": [0.044, 0.44, 4.3, 39], "600 K": [0.031, 0.31, 3.0, 28], "900 K": [0.12, 0.26, 2.1, 20]}, "second": {"300 K": [0.0079, 0.079, 0.76, 5.7], "600 K": [0.005, 0.046, 0.46, 4.0], "900 K": [0.12, 0.061, 0.33, 3.0]}, "third": {"300 K": [0.0016, 0.016, 0.15, 1.3], "600 K": [0.0018, 0.012, 0.12, 1.1], "900 K": [0.06, 0.058, 0.11, 1.1]}}, "undoped_seebeck_coefficient_microvolt_per_K": {"600 K": -38, "900 K": -97}, "undoped_seebeck_coefficient_with_scattering_by_density_of_states_microvolt_per_K": {"600 K": -501, "900 K": -395}, "undoped_seebeck_coefficient_by_axis_microvolt_per_K": {"best conducting": {"600 K": 750, "900 K": -575}, "second": {"600 K": -786, "900 K": 552}, "third": {"600 K": -374, "900 K": -262}}, "undoped_conductivity_over_relaxation_time_1e18_per_ohm_m_s": {"600 K": 0.0041, "900 K": 0.1}, "undoped_conductivity_over_relaxation_time_by_axis_1e18_per_ohm_m_s": {"best conducting": {"600 K": 0.0052, "900 K": 0.13}, "second": {"600 K": 0.0043, "900 K": 0.11}, "third": {"600 K": 0.0028, "900 K": 0.064}}, "undoped_carriers_of_each_sign_per_cm3": {"600 K": 1.5e+17, "900 K": 4.6e+18}, "fermi_level_below_the_valence_band_top_eV": {"300 K": [-0.13, -0.08, -0.01, 0.07], "600 K": [-0.35, -0.23, -0.11, 0.02], "900 K": [-0.46, -0.4, -0.23, -0.04]}, "conductivity_mass_in_electron_masses": {"300 K": [1.6, 1.6, 1.6, 1.9], "600 K": [2.3, 2.3, 2.3, 2.6], "900 K": [3.3, 3.3, 3.3, 3.6]}, "seebeck_mass_in_electron_masses": {"300 K": [5.0, 5.0, 5.1, 5.5], "600 K": [4.8, 4.8, 4.8, 4.6], "900 K": [4.3, 4.3, 4.3, 4.1]}, "highest_power_factor_over_relaxation_time_1e10_W_per_m_K2_s": {"300 K": 30, "600 K": 41, "900 K": 41}, "doping_at_that_power_factor_per_cm3": {"300 K": 8e+20, "600 K": 1e+21, "900 K": 1e+21}, "seebeck_coefficient_at_that_power_factor_microvolt_per_K": {"300 K": 155, "600 K": 195, "900 K": 229}, "gap_of_these_bands_eV": 0.82}, "structure": {"cell": {"a": 5.888, "b": 7.519, "c": 5.969, "beta": 102.72}, "sites": [["Ag", "2a", 0, 0, 0], ["Ca", "2e", 0.035, 0.25, 0.5519], ["Ca", "2e", 0.5262, 0.25, 0.0693], ["Ta", "2d", 0.5, 0, 0.5], ["O", "2e", 0.1097, 0.25, 0.9444], ["O", "2e", 0.3954, 0.25, 0.4539], ["O", "4f", 0.2343, 0.5498, 0.6338], ["O", "4f", 0.3291, 0.5455, 0.1725]], "relaxed_in": "r²SCAN", "starting_structure": "a calculated one from the Materials Project"}, "ground_state": {"method": "r²SCAN", "program": "dft", "energy_above_hull_meV_per_atom": 63, "magnetic_order": "none"}, "notes_on_the_results": {"notes": ["The undoped crystal's own electrons and holes change the coefficient by 10 μV/K or more up to 10¹⁸ per cm³ at 600 K and up to 10¹⁹ at 900 K, and the second set's often at heavier doping and lower temperature too. Those values, of which some even have their sign reversed, hang on the gap, and on giving electrons and holes the same relaxation time. r²SCAN usually makes a gap too narrow. HSE06 gives these bands a gap of 1.67 eV.", "The bands have a gap of 0.82 eV, against a gap of 0.83 eV without spin–orbit coupling.", "Within 0.3 eV of their top, the valence bands have maxima at the zone-boundary point k = (0.5, 0, 0) (one valley), at the zone-boundary point k = (0, 0, 0.5) (one valley, 0.03 eV lower), at the zone-boundary point k = (0.5, 0.5, 0) (one valley, 0.04 eV lower), at the zone-boundary point k = (0, 0, 0.5) (one valley, 0.04 eV lower) and further off at other points. Here k is in the reciprocal axes of the conventional cell. Valleys with a barrier of under 15 meV between them count as one.", "The undoped values hang on the gap, and the coefficient above all on the assumption that electrons and holes have the same relaxation time. At 300 K the gap is too wide for the sums to give them.", "The values without an axis are for grains of all orientations side by side. In so low a symmetry the axes are the conductivity's principal ones, which are found anew at each doping and temperature. It can conduct under 5% as well along the third as it does at best, so the coefficient there is of little use, and a few carriers of the other sign can set it.", "The highest power factor is sought among the dopings of 10¹⁷ to 10²¹ per cm³ that give the coefficient the carriers' own sign, and leave the Fermi level within 0.5 eV of the gap. At 600 and 900 K it is still rising at one of those limits."]}, "run_times": {"this_property": ["r²SCAN+SOC single point with band energies, 3 runs (20 atoms, 72 k-points): from 52 s (bands at 52 k-points) to 2.2 min (bands at 215 k-points) on 16 vCPUs (Intel Xeon), summing to 4.0 min.", "BoltzTraP2, band interpolation and Boltzmann transport (20 atoms, 18 bands, 301 irreducible k-points): 6 s on 4 vCPUs (AMD EPYC).", "BoltzTraP2, band interpolation and search for valleys (20 atoms, 18 bands, 301 irreducible k-points): 3 s on 4 vCPUs (AMD EPYC).", "Together these used 64 vCPU-minutes."]}}